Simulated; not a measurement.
{"formula": "AgZn2GaO4", "space_group": "I-42m", "property": "band gap", "method": {"name": "HSE06, without phonons or spin–orbit coupling, but for the values that name the coupling", "program": "dft", "known_error": "In our tests on 80 compounds of Cu or Ag, HSE06 missed the measured gap by 0.35 eV on average, and was usually too narrow."}, "notes": ["HSE06's band edges were sought on its k-mesh, at points where the ground state's bands lie at or near their edges, and where its own levels pointed to a narrower gap. So a place that symmetry doesn't fix is usually taken from those bands, and is only rough.", "Coordinates of k are in the reciprocal axes of the conventional cell."], "values": {"band_gap_eV": 1.65, "gap_type": "indirect", "valence_top_at": "near k = (0.33, 0, 1)", "conduction_bottom_at": "Γ", "least_direct_gap_eV": 1.94, "least_direct_gap_at": "Γ", "band_gap_with_spin_orbit_eV": 1.6}, "structure": {"cell": {"a": 4.84, "c": 8.59}, "sites": [["Ag", "2a", 0, 0, 0], ["Zn", "4d", 0, 0.5, 0.25], ["Ga", "2b", 0, 0, 0.5], ["O", "8i", 0.209, 0.209, 0.3637]], "relaxed_in": "r²SCAN", "starting_structure": "a calculated one from the Alexandria database"}, "ground_state": {"method": "r²SCAN", "program": "dft", "energy_above_hull_meV_per_atom": 79, "band_gap_eV": 0.48, "magnetic_order": "none"}, "notes_on_the_results": {"notes": ["The gap with spin–orbit coupling is HSE06's, less the 0.05 eV that the coupling takes from the gap in r²SCAN on this structure."]}, "run_times": {"this_property": ["HSE06 single point (8 atoms, 6×6×6 k-mesh): 28 s on 16 vCPUs (Intel Xeon).", "r²SCAN+SOC single point with band energies (8 atoms, 144 k-points, with a search for the band edges): 22 s on 16 vCPUs (AMD EPYC).", "Together these used 13 vCPU-minutes.", "Of these, the runs added for a study of the band edges with spin–orbit coupling used 5.9 vCPU-minutes."]}}